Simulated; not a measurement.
{"formula": "CeB4", "space_group": "P4/mbm", "property": "relaxed structure and ground state", "method": {"name": "RPBE", "program": "dft", "in_general": "The crystal is relaxed with density functional theory in a plane-wave PAW code, using RPBE, a GGA functional, with spin. DFT starts from a learned potential's guess (PET-MAD or PET-OMat) where that lies near the starting structure, and from the starting structure too where the guess goes far. A few collinear magnetic orders are tried wherever a moment survives, and the relaxation keeps the starting symmetry unless such an order lowers it. All this is at 0 K, for perfectly ordered crystals, without zero-point energy, spin–orbit coupling, a Hubbard U or long-range dispersion forces."}, "notes": ["Ce's 4f electrons are in the valence. Functionals often place such levels poorly, and we haven't tested RPBE on them."], "values": {"volume_Å3_per_atom": 10.68, "density_g_per_cm3": 5.7, "formation_energy_eV_per_atom": -0.625, "band_gap_eV": 0.0, "magnetic_order": "none"}, "structure": {"cell": {"a": 7.217, "c": 4.1}, "sites": [["Ce", "4g", 0.1868, 0.6868, 0], ["B", "4e", 0, 0, 0.2019], ["B", "4h", 0.412, 0.912, 0.5], ["B", "8j", 0.0386, 0.1761, 0.5]], "relaxed_in": "RPBE", "starting_structure": "a measured one from the Crystallography Open Database", "before_relaxation": {"space_group": "P4/mbm", "cell": {"a": 7.203, "c": 4.101}, "sites": [["Ce", "4g", 0.1855, 0.6855, 0], ["B", "4e", 0, 0, 0.202], ["B", "4h", 0.412, 0.912, 0.5], ["B", "8j", 0.0388, 0.1745, 0.5]]}}, "measured": ["Measured at an unlisted temperature: a = 7.203 Å and c = 4.101 Å (Zeitschrift für Naturforschung B 62, 896, 2007; COD 7209492). The relaxed volume is 0.4% larger. In the measured cell, the relaxed fractional coordinates put every atom within 0.02 Å of its measured place."], "notes_on_the_results": {"notes": ["Relaxed CeB₄: space group P4/mbm, 20 atoms in the primitive cell, 10.68 Å³ per atom, 5.70 g/cm³", "Neighbours: Ce has 18 B at 2.76 to 3.08 Å and 5 Ce (4 at 3.72 and 1 at 3.81 Å). B1 has 5 B (1 at 1.66 and 4 at 1.79 Å) and 4 Ce at 2.76 Å. B2 has 3 B (2 at 1.74 and 1 at 1.80 Å) and 6 Ce (4 at 2.94 and 2 at 3.08 Å). B3 has 5 B (1 at 1.74, 2 at 1.79 and 2 at 1.84 Å) and 4 Ce (2 at 2.80 and 2 at 2.85 Å).", "Formation energy: −0.625 eV per atom, from fcc Ce (space group Fm-3m) and α-rhombohedral B (space group R-3m).", "Magnetism: no moments. No lower state came from starting with parallel or opposed spins. The first, coarse run had moments, which died in the relaxation.", "Band gap (RPBE): none, so it is a metal. The density of states at the Fermi level, averaged over about 0.1 eV, is 0.69 per eV per atom."]}, "run_times": {"this_calculation": ["RPBE single point, 8 runs (20 atoms): from 4 s (160 k-points, light settings) to 83 s (160 k-points, spin-polarised, light settings) on 4 vCPUs (AMD EPYC), summing to 3.4 min.", "RPBE single point, 3 runs (40 atoms, 96 k-points, spin-polarised, light settings): 12 to 25 s each on 16 vCPUs (AMD EPYC), summing to 50 s.", "RPBE relaxation, 2 runs (20 atoms, 180 k-points, spin-polarised, 7 steps): 28 to 31 s each on 16 vCPUs (AMD EPYC).", "RPBE single point with band energies (20 atoms, 216 k-points, bands at 128 k-points): 6 s on 16 vCPUs (AMD EPYC).", "Together these used 44 vCPU-minutes."]}}